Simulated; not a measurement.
{"formula": "AgFeS2", "space_group": "I-42d", "property": "refractive index and optical absorption", "method": {"name": "r²SCAN by independent particles, moved to HSE06's gap, without excitons, local fields, phonons or spin–orbit coupling", "program": "dft", "known_error": "We have no test on magnets, and in our tests on 54 other crystals with direct gaps over 1.2 eV, it missed the refractive index measured below the gap by 3% on average."}, "notes": ["In a magnet one shift for all transitions is crude, and those within an ion's own shell, which colour many such crystals, are missing.", "HSE06 can open a false gap in a magnetic chalcogenide, pnictide or intermetallic compound of V, Cr, Fe, Co or Ni that is really a metal, or make a real gap far too wide: in one of our tests three times the measured one.", "The onsets share the error of HSE06's gap. In our tests on 44 magnetic insulators of 3d metals, HSE06 missed the measured gap, mostly an edge of absorption, by 0.7 eV on average, and was usually too wide.", "Coordinates of k are in the reciprocal axes of the conventional cell.", "The remaining notes are on the crystal's structure and ground state.", "r²SCAN's large moments can open a gap in a chalcogenide or pnictide of Fe, Co or Ni that is really a metal, as FeSe is, though a real gap may also be over twice as wide.", "r²SCAN can choose the wrong magnetic order, or give one to a crystal that really has none."], "values": {"refractive_index_at_long_wavelengths": 3.0, "electronic_permittivity": 9.03, "refractive_index_at_589_nm": 4.22, "refractive_index_at_589_nm_by_polarisation": {"across c": 4.14, "along c": 4.37}, "birefringence_at_long_wavelengths": 0.002, "birefringence_at_589_nm": 0.233, "abbe_number": null, "onset_of_direct_absorption_at_1_per_μm_eV": 2.12, "onset_above_band_gap_eV": 0.24, "onset_of_direct_absorption_at_10_per_μm_eV": 2.17, "direct_absorption_at_589_nm_per_μm": 0, "efficiency_of_an_ideal_solar_cell_0.5_μm_thick_by_direct_absorption_percent": 17.5}, "structure": {"cell": {"a": 5.653, "c": 10.398}, "sites": [["Ag", "4a", 0, 0, 0], ["Fe", "4b", 0, 0, 0.5], ["S", "8d", 0.2947, 0.25, 0.125]], "relaxed_in": "r²SCAN", "starting_structure": "a measured one from the Crystallography Open Database"}, "ground_state": {"method": "r²SCAN", "program": "dft", "energy_above_hull_meV_per_atom": 0, "magnetic_order": "antiferromagnetic"}, "notes_on_the_results": {"notes": ["Every transition is moved up by 0.99 eV, which makes the least direct gap 2.12 eV, as in HSE06. The band gap in HSE06 is 1.88 eV, and without phonons nothing is absorbed between the two.", "The transition across r²SCAN's least direct gap, at the zone-boundary point k = (0.5, 0.5, 0), is weak: its Kane energy 2|p|²/m is 0.53 eV, as a mean over polarisations (0.79 across c and 0.00 along c). No transition at that point up to 3.0 eV higher has a mean Kane energy of 1 eV. But absorption is strong just above that gap, so the transition across the least direct gap doesn't describe the edge.", "Up to 9 eV, the mean ε₂, smoothed, has peaks of 14 at 2.6 eV, 15 at 3.1 eV, 13 at 3.6 eV and 5.4 at 8.1 eV.", "The mean index rises by 0.4151 from 656 to 486 nm, for an Abbe number of 7.8, which doesn't count, since the crystal absorbs at or near those wavelengths.", "Sunlight (AM1.5G) offers 17.4 mA/cm² above the band gap of 1.88 eV, of which a film 500 nm thick on a mirror, with no reflection at its front, absorbs 12.1 by direct transitions. With only the radiative loss of a perfect absorber with that gap, a film's efficiency would be 17.5%."]}, "run_times": {"this_property": ["HSE06 single point with band energies (8 atoms, 75 k-points, bands at 7 k-points, spin-polarised): 61 s on 16 vCPUs (AMD EPYC).", "r²SCAN single point with independent-particle optics, 2 runs (8 atoms, 245 k-points, spin-polarised): 84 s (1 k-point for the optics, 22 empty bands) and 5.5 min (43 empty bands) on 4 vCPUs (AMD EPYC).", "Together these used 44 vCPU-minutes."]}}